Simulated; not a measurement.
{"formula": "GdRu2", "space_group": "Fd-3m", "property": "Bader charges", "method": {"name": "r²SCAN, with Bader's analysis of the density", "program": "our DFT code", "known_error": "In our tests on over 100 crystals, our DFT code's and VASP's mean charges of an element differed by 0.01 e in the median, and by about 0.3 e at most, in perchlorates, where our DFT code's match a calculation with all the electrons."}, "notes": ["A Bader charge is not an oxidation state: in a salt it's usually smaller, and in an alloy it also counts how the atoms share the space.", "Our own script averages the atoms' charges, and gives any maximum of the density on a bond between two like atoms of a non-metal or metalloid to those atoms.", "Electrons between the atoms, as in an electride, count as an atom's unless the density has a maximum there.", "The remaining notes are on the crystal's structure and ground state.", "r²SCAN can give a metal moments that are too large, or that the real one lacks, and can choose the wrong order."], "caution": "The crystal's structure or ground state is in some doubt; see the notes after the results.", "structure": {"origin_choice": 2, "cell": {"a": 7.582}, "sites": [["Gd", "8a", 0.125, 0.125, 0.125], ["Ru", "16d", 0.5, 0.5, 0.5]], "relaxed_in": "r²SCAN", "starting_structure": "a calculated one from the Materials Project"}, "values": {"mean_charges_e": {"Gd": 1.44, "Ru": -0.72}, "mean_basin_volumes_Å3": {"Gd": 16.4, "Ru": 19.1}}, "ground_state": {"method": "r²SCAN", "program": "our DFT code", "energy_above_hull_meV_per_atom": 0, "magnetic_order": "ferrimagnetic"}, "notes_on_the_results": {"notes": ["The remaining notes are on the crystal's structure and ground state.", "The ground state leaves out spin–orbit coupling, which is strong on Ru, and can change or remove the moments, and with them the order and any gap."]}, "run_times": {"this_property": ["Our DFT code, r²SCAN single point with Bader charges (6 atoms, 9×9×9 k-mesh, spin-polarised): 33 s on 4 vCPUs (AMD EPYC)."]}}